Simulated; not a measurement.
{"formula": "Cu3V2O8", "space_group": "P2_1/c", "property": "lattice thermal conductivity", "of": {"temperature_K": 600}, "method": {"name": "the phonons' Boltzmann equation with three-phonon, four-phonon and isotope scattering but none by spins, and wave-like tunnelling between branches, on forces from r²SCAN", "program": "The DFT code, phono3py 4.13 and FourPhonon 1.3, with our own scripts for the force constants", "known_error": "In our test of r²SCAN near 300 K on 7 crystals with such strongly damped phonons, it was typically a factor of 1.4 from the measured value, and mostly too low. None of those was a metal or a magnet, or held hydrogen."}, "notes": ["The conductivity is a mean over directions, for the perfect lattice as it is at 0 K, whether or not that survives to this temperature.", "The force constants were fitted to the forces in 70 randomly displaced supercells, with Born charges found by perturbation theory with PBEsol+U, on the crystal as relaxed in that, with a U of 7 eV on Cu and 2.4 eV on V.", "The forces are those of the antiferromagnetic state that was calculated, at 0 K. Heat that the spins carry is left out, and so is their scattering of phonons. That scattering would lower the lattice's part, above all where the spins are disordered. In our test at 300 K, MnF₂, MnO and MnTe, and NiO and Fe₂O₃ with a U, came out at 0.7 to 1.4 times their measured conductivities, but Cr₂O₃ at 3.4 times.", "The strongest bonds set the cubic forces' share, which says little of a loosely held atom.", "The carriers' medians are weighted by the heat that each mode carries, and that of the free path needn't be the product of the other two. These medians follow whichever modes still carry the heat, so more scattering can raise them.", "The carriers' speed along a direction is only its part that way, and the figures that name no direction are of the mean.", "Branches are counted from the lowest at each wavevector.", "The phonons' mesh has 245 wavevectors, and a listed mode's share of the heat is that of all its equivalent wavevectors together. The modes nearest Γ also stand for the longer waves that the mesh misses, so their shares, and those of the lowest frequencies, depend on the mesh. The four-phonon rates are sampled at random, so the lifetime and share of a mode that is scattered mostly that way can be far off.", "Tunnelling between branches is in the conductivity, and is left out of the shares of the heat and of the medians.", "The grains' walls are taken to scatter every phonon. The values by axis within one grain have the bulk crystal's tunnelling.", "An element's sites are numbered in the order in which the structure lists them.", "The heat capacity and the diffusivity too are the vibrations' alone.", "Wavevectors q are in the reciprocal axes of the conventional cell.", "The remaining notes are on the crystal's structure and ground state.", "r²SCAN can choose the wrong magnetic order, or give one to a crystal that really has none."], "caution": "Some of these results are doubtful; see the notes after them.", "values": {"conductivity_W_per_m_K": 3.0, "conductivity_by_axis_W_per_m_K": {"a": 3.6, "b": 3.9, "c": 2.2}, "principal_conductivities_W_per_m_K": [1.2, 3.8, 3.9], "isotopically_pure_conductivity_W_per_m_K": 3.0, "conductivity_in_100_nm_grains_W_per_m_K": 2.4, "conductivity_by_axis_within_one_100_nm_grain_W_per_m_K": {"a": 2.8, "b": 3.2, "c": 1.8}, "frequency_below_which_heat_is_carried_in_100_nm_grains_cm-1": {"50%": 66, "90%": 250}, "percent_of_heat_by_the_lowest_three_branches_in_100_nm_grains": 69, "lattice_thermal_diffusivity_mm2_per_s": 0.9, "isochoric_heat_capacity_MJ_per_m3_K": 3.3, "heat_carriers": {"median_free_path_nm": 23, "median_speed_km_per_s": 3.2, "median_lifetime_ps": 5.9, "percent_of_heat_capacity_that_carries_half_the_heat": 0.4}, "heat_carriers_along_the_best_direction": {"median_speed_km_per_s": 2.9, "median_lifetime_ps": 5.7, "percent_of_heat_capacity_that_carries_half_the_heat": 0.23}, "heat_carriers_along_the_worst_direction": {"median_speed_km_per_s": 1.5, "median_lifetime_ps": 4.6, "percent_of_heat_capacity_that_carries_half_the_heat": 0.35}, "frequency_below_which_heat_is_carried_cm-1": {"50%": 59, "90%": 192}, "percent_of_heat_by_frequency_cm-1": {"0 to 50": 35, "50 to 100": 44, "100 to 150": 7, "150 to 200": 4, "200 to 250": 2, "250 to 300": 2, "300 to 350": 2, "over 350": 4}, "percent_of_heat_by_branch": {"1": 16, "2": 38, "3": 23, "4": 2, "5": 1, "6": 1, "7 to 78": 20}, "modes_that_carry_the_most_heat": [{"branch": 2, "at": "q = (0, 1/5, 0)", "equivalent_wavevectors": 2, "frequency_cm-1": 33, "speed_km_per_s": 3.9, "lifetime_ps": 34, "percent_of_heat": 5.1}, {"branch": 2, "at": "q = (1/7, 0, −1/7)", "equivalent_wavevectors": 2, "frequency_cm-1": 37, "speed_km_per_s": 3.9, "lifetime_ps": 30, "percent_of_heat": 4.0}, {"branch": 2, "at": "q = (1/7, 0, 0)", "equivalent_wavevectors": 2, "frequency_cm-1": 28, "speed_km_per_s": 3.6, "lifetime_ps": 31, "percent_of_heat": 3.5}, {"branch": 3, "at": "q = (1/7, 0, 0)", "equivalent_wavevectors": 2, "frequency_cm-1": 51, "speed_km_per_s": 6.6, "lifetime_ps": 9.0, "percent_of_heat": 3.5}, {"branch": 3, "at": "q = (0, 1/5, 0)", "equivalent_wavevectors": 2, "frequency_cm-1": 56, "speed_km_per_s": 6.2, "lifetime_ps": 8.8, "percent_of_heat": 3.4}, {"branch": 3, "at": "q = (1/7, 1/5, 0)", "equivalent_wavevectors": 4, "frequency_cm-1": 75, "speed_km_per_s": 5.8, "lifetime_ps": 5.6, "percent_of_heat": 3.0}, {"branch": 2, "at": "q = (0, 1/5, 1/7)", "equivalent_wavevectors": 4, "frequency_cm-1": 38, "speed_km_per_s": 3.4, "lifetime_ps": 15, "percent_of_heat": 2.8}, {"branch": 3, "at": "q = (1/7, 0, −1/7)", "equivalent_wavevectors": 2, "frequency_cm-1": 62, "speed_km_per_s": 6.7, "lifetime_ps": 6.7, "percent_of_heat": 2.7}], "heat_capacity_weighted_anharmonic_linewidth_percent_of_frequency": 4.7, "cubic_forces_at_classical_thermal_displacements_percent_of_harmonic": 23, "four_phonon_percent_of_heat_carrying_phonons_scattering": 17, "tunnelling_percent_of_conductivity": 24}, "structure": {"cell": {"a": 6.226, "b": 7.924, "c": 6.445, "beta": 110.22}, "sites": [["Cu", "2a", 0, 0, 0], ["Cu", "4e", 0.263, 0.2434, 0.3946], ["V", "4e", 0.2543, 0.6168, 0.1466], ["O", "4e", 0.0242, 0.7375, 0.5474], ["O", "4e", 0.2314, 0.0103, 0.8596], ["O", "4e", 0.248, 0.0045, 0.4322], ["O", "4e", 0.4938, 0.224, 0.2636]], "relaxed_in": "r²SCAN", "starting_structure": "a measured one from the Crystallography Open Database"}, "ground_state": {"method": "r²SCAN", "program": "dft", "energy_above_hull_meV_per_atom": 1, "magnetic_order": "antiferromagnetic"}, "notes_on_the_results": {"notes": ["The direction of the lowest principal value lies 17° from the normal to a and b.", "The conductivity would be 19% higher without four-phonon scattering, and unchanged in the relaxation-time approximation.", "Our own correction for the longest sound waves, which phono3py's mesh samples poorly, gives 15% of the conductivity.", "Tunnelling isn't calculated again for the mean values without four-phonon scattering, with one isotope of each element and in grains, but is held at 0.71 W/(m K).", "By the fitted force constants, the lowest optical mode at Γ is 95 cm⁻¹, with 89% of its kinetic energy on Cu (89% on Cu2); and the lowest mode of the waves that double the cell, at q = (0, 1/2, 0), is 59 cm⁻¹, with 51% of its kinetic energy on Cu (36% on Cu2 and 15% on Cu1), 28% on O and 21% on V.", "At 600 K its phonons are strongly damped. Heat then also shifts their frequencies, which is left out, and can change the value by a third or more.", "A separate calculation of its harmonic spectrum, by frozen waves, found no imaginary mode at its own wavevectors.", "The remaining notes are on the crystal's structure and ground state.", "Without a U, the gap in r²SCAN of a compound with moments on an open d shell can be several times too narrow."]}, "run_times": {"this_property": ["Drawing of randomly displaced supercells: 4 s on 4 vCPUs (AMD EPYC).", "r²SCAN single point, 74 runs (spin-polarised): from 28 s (78 atoms, 6 k-points) to 4.3 min (130 atoms, 18 k-points) on 16 vCPUs, summing to 1.7 h.", "PBEsol+U single point, 3 runs (26 atoms, spin-polarised): from 7 s (45 k-points) to 35 s (144 k-points) on 16 vCPUs (AMD EPYC), summing to 57 s.", "PBEsol+U search for the lowest filling of the orbitals (26 atoms, 8 k-points, spin-polarised, light settings): 40 s on 4 vCPUs (AMD EPYC).", "PBEsol+U relaxation (26 atoms, 45 k-points, spin-polarised, 6 steps): 20 s on 16 vCPUs (AMD EPYC).", "PBEsol+U single point with band energies, 3 runs (26 atoms, 144 k-points, spin-polarised): from 23 s (bands at 30 k-points) to 55 s (bands at 132 k-points) on 16 vCPUs (AMD EPYC), summing to 2.1 min.", "PBEsol+U DFPT permittivity and Born charges with their ground state (26 atoms, 48 k-points, 192-point k-mesh for the field's response in a reduced basis, spin-polarised): 9.0 min on 32 vCPUs (AMD EPYC).", "phono3py and FourPhonon, phonon Boltzmann transport with three-phonon scattering and randomly sampled four-phonon processes, after a fit of force constants to given forces (26 atoms, 245 three-phonon q-points): 8.6 min on 16 vCPUs (AMD EPYC).", "Together these used 35 vCPU-hours."]}}